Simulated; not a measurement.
{"formula": "Na14Mg2Te9", "space_group": "P-3", "property": "self-trapping of a carrier as a small polaron", "of": {"carrier": "electron"}, "method": {"name": "r²SCAN+rVV10 supercell at one k-point, searched from several distortions in PBEsol, with the carrier's self-interaction avoided by taking its energy from an orbital of the distorted, neutral cell and its forces from a run with a twentieth of it", "program": "VASP 6.6.1, with our DFT code for the permittivities", "known_error": "In 34 cases in oxides and halides, of which only three were free holes, it agreed with measurement on whether a carrier traps itself."}, "notes": ["A starting distortion around a single atom was calculated for Na, and for no other element.", "Only a few of the crystal's bonds and sites were distorted, so a trap elsewhere isn't ruled out.", "The values leave out spin–orbit coupling.", "The remaining notes are on the crystal's structure and ground state.", "The gap in r²SCAN+rVV10 is typically 20 to 30% too narrow, by our tests.", "With spin–orbit coupling a gap in r²SCAN+rVV10 is usually too narrow, so it needn't be nearer the real one than the gap without."], "caution": "The crystal's structure or ground state is in some doubt; see the notes after the results.", "values": {"trapping_energy_eV": 0.0}, "structure": {"cell": {"a": 8.786, "c": 12.303}, "sites": [["Na", "2c", 0, 0, 0.251], ["Na", "6g", 0.0241, 0.3498, 0.0891], ["Na", "6g", 0.0538, 0.682, 0.4078], ["Mg", "2d", "1/3", "2/3", 0.7422], ["Te", "1a", 0, 0, 0], ["Te", "2d", "1/3", "2/3", 0.9715], ["Te", "6g", 0.0465, 0.6938, 0.6629]], "relaxed_in": "r²SCAN+rVV10", "starting_structure": "a calculated one from the Alexandria database"}, "ground_state": {"method": "r²SCAN+rVV10", "program": "our DFT code", "energy_above_hull_meV_per_atom": 7, "magnetic_order": "none"}, "notes_on_the_results": {"notes": ["The supercell has 75 atoms, and its images lie 15.1 Å apart. In that cell, at one mean-value k-point, away from Γ, VASP relaxed four starting distortions with PBEsol, in which none bound the electron, and then the likeliest of them with r²SCAN+rVV10. In r²SCAN+rVV10, at that k-point, the undistorted cell's lowest empty orbital is 66% on Te and 29% on Na, counting only what lies within spheres about the atoms, which would miss much of it if it is s-like.", "No self-trapped electron was found. From the likeliest starting structure it spread too far to count as localised in both functionals, even when the forces that it exerts on the atoms were artificially increased. So the trapping energy is given as 0. A large polaron, wider than the cell, isn't ruled out.", "The remaining notes are on the crystal's structure and ground state.", "The ground state's band edges weren't searched for again with spin–orbit coupling, so its gap with that may be too wide."]}, "run_times": {"this_property": ["Our DFT code, r²SCAN single point (25 atoms, 18 k-points): 22 s on 4 vCPUs (Intel Xeon).", "Our DFT code, r²SCAN single point (25 atoms, 48 k-points): 14 s on 16 vCPUs (Intel Xeon).", "Our DFT code, r²SCAN single point with band energies, 2 runs (25 atoms, 18 k-points): 24 s (bands at 30 k-points) and 28 s (bands at 37 k-points) on 16 vCPUs (Intel Xeon).", "Our DFT code, r²SCAN DFPT Γ-point phonons, permittivity and Born charges with their ground state (25 atoms, 18 k-points, further k-points of its own for the field's response): 3.1 min on 16 vCPUs (Intel Xeon)."]}}